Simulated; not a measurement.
{"series": "Ions by the loss of L from TaCl5L (L neutral), in the gas", "what_changes": "the ligand L", "about": "These values are gathered from the members' own records, and the series may have further members that aren't given here. A pair of members is compared in the methods that have both. The methods disagree on it if two put it in opposite orders, each by more than any stated margin, and it's otherwise too close to tell if one is within that margin. Signs are counted likewise. A percentage is null where the mean size is within the margin. Agreement between methods doesn't show that they're right.", "quantities": [{"quantity": "the threshold at 0 K of dissociative ionisation, in eV", "methods_and_checks": ["A threshold is the least energy that an electron has to bring for the parts at rest, with no barrier or resonance calculated, and a negative one means that the step gives out energy. Single points in PySCF, in a triple-zeta basis with diffuse functions (quadruple zeta for CCSD(T)), on ωB97X-D3(BJ) structures, with a shared spin–orbit shift and, unless the value is vertical, zero-point energy. A member may never have been made. Each ion has the lowest form that any start reached. Other isomers weren't searched for, and may lie lower. The check that follows covers only the members that are marked as within it. On 16 measured thresholds of dissociative ionisation (of halomethanes, three hydrides and three carbonyls), ωB97M-V is off by a mean of 0.25 eV (2.1%), which passes the limit of 3% that was set beforehand, as do its trends."], "members": [{"member": "e⁻ + TaCl5(C2H4) → TaCl5⁺ + C2H4 + 2 e⁻ (L = C2H4, ethylene)", "ωB97M-V": 10.61, "PBE0-D3(BJ)": 10.43, "r²SCAN-D4": 10.34, "B2GP-PLYP-D3(BJ)": 10.6}, {"member": "e⁻ + TaCl5(CO) → TaCl5⁺ + CO + 2 e⁻ (L = CO, carbonyl)", "ωB97M-V": 10.66, "PBE0-D3(BJ)": 10.58, "r²SCAN-D4": 10.53, "B2GP-PLYP-D3(BJ)": 10.7}, {"member": "e⁻ + TaCl5(PH3) → TaCl5⁺ + PH3 + 2 e⁻ (L = PH3, phosphine)", "ωB97M-V": 10.89, "PBE0-D3(BJ)": 10.81, "r²SCAN-D4": 10.67, "B2GP-PLYP-D3(BJ)": 11.01, "CCSD(T)": 10.97}, {"member": "e⁻ + TaCl5(PMe3) → TaCl5⁺ + PMe3 + 2 e⁻ (L = PMe3, trimethylphosphine)", "ωB97M-V": 11.71, "PBE0-D3(BJ)": 11.61, "r²SCAN-D4": 11.45, "B2GP-PLYP-D3(BJ)": 11.84}, {"member": "e⁻ + TaCl5(AsH3) → TaCl5⁺ + AsH3 + 2 e⁻ (L = AsH3, arsine)", "ωB97M-V": 10.76, "PBE0-D3(BJ)": 10.65, "r²SCAN-D4": 10.5, "B2GP-PLYP-D3(BJ)": 10.91, "CCSD(T)": 10.81}, {"member": "e⁻ + TaCl5(NH3) → TaCl5⁺ + NH3 + 2 e⁻ (L = NH3, ammine)", "ωB97M-V": 11.51, "PBE0-D3(BJ)": 11.31, "r²SCAN-D4": 11.24, "B2GP-PLYP-D3(BJ)": 11.47, "CCSD(T)": 11.54}, {"member": "e⁻ + TaCl5(NHMe2) → TaCl5⁺ + HNMe2 + 2 e⁻ (L = NHMe2, dimethylamine)", "ωB97M-V": 11.66, "PBE0-D3(BJ)": 11.42, "r²SCAN-D4": 11.34, "B2GP-PLYP-D3(BJ)": 11.67}, {"member": "e⁻ + TaCl5(NMe3) → TaCl5⁺ + NMe3 + 2 e⁻ (L = NMe3, trimethylamine)", "ωB97M-V": 11.41, "PBE0-D3(BJ)": 11.14, "r²SCAN-D4": 11.06, "B2GP-PLYP-D3(BJ)": 11.46}, {"member": "e⁻ + TaCl5(py) → TaCl5⁺ + pyridine + 2 e⁻ (L = py, pyridine)", "ωB97M-V": 11.59, "PBE0-D3(BJ)": 11.38, "r²SCAN-D4": 11.31, "B2GP-PLYP-D3(BJ)": 11.66}, {"member": "e⁻ + TaCl5(NCMe) → TaCl5⁺ + MeCN + 2 e⁻ (L = NCMe, acetonitrile)", "ωB97M-V": 11.15, "PBE0-D3(BJ)": 10.98, "r²SCAN-D4": 10.93, "B2GP-PLYP-D3(BJ)": 11.18}, {"member": "e⁻ + TaCl5(OH2) → TaCl5⁺ + H2O + 2 e⁻ (L = OH2, aqua)", "ωB97M-V": 11.04, "PBE0-D3(BJ)": 10.8, "r²SCAN-D4": 10.79, "B2GP-PLYP-D3(BJ)": 10.97, "CCSD(T)": 11.06}, {"member": "e⁻ + TaCl5(thf) → TaCl5⁺ + THF + 2 e⁻ (L = thf, tetrahydrofuran)", "ωB97M-V": 11.45, "PBE0-D3(BJ)": 11.18, "r²SCAN-D4": 11.14, "B2GP-PLYP-D3(BJ)": 11.48}, {"member": "e⁻ + TaCl5(SMe2) → TaCl5⁺ + Me2S + 2 e⁻ (L = SMe2, dimethyl sulfide)", "ωB97M-V": 11.24, "PBE0-D3(BJ)": 11.1, "r²SCAN-D4": 10.99, "B2GP-PLYP-D3(BJ)": 11.33}], "agreement": {"margin": 0.05, "all methods": {"on_each_member's_sign": {"agree": 13, "disagree": 0}, "on_each_pair's_order": {"agree": 69, "disagree": 0, "too_close_to_tell": 9}}, "PBE0-D3(BJ) against ωB97M-V": {"on_each_member's_sign": {"agree": 13, "disagree": 0}, "on_each_pair's_order": {"agree": 72, "disagree": 0, "too_close_to_tell": 6}, "mean_difference": -0.176, "mean_absolute_difference_as_percent_of_the_mean_size": 1.6, "mean_absolute_difference_in_changes_between_members_as_percent_of_their_mean_size": 18.0}, "r²SCAN-D4 against ωB97M-V": {"on_each_member's_sign": {"agree": 13, "disagree": 0}, "on_each_pair's_order": {"agree": 73, "disagree": 0, "too_close_to_tell": 5}, "mean_difference": -0.261, "mean_absolute_difference_as_percent_of_the_mean_size": 2.3, "mean_absolute_difference_in_changes_between_members_as_percent_of_their_mean_size": 13.0}, "B2GP-PLYP-D3(BJ) against ωB97M-V": {"on_each_member's_sign": {"agree": 13, "disagree": 0}, "on_each_pair's_order": {"agree": 71, "disagree": 0, "too_close_to_tell": 7}, "mean_difference": 0.0462, "mean_absolute_difference_as_percent_of_the_mean_size": 0.6, "mean_absolute_difference_in_changes_between_members_as_percent_of_their_mean_size": 17.0}, "CCSD(T) against ωB97M-V": {"on_each_member's_sign": {"agree": 4, "disagree": 0}, "on_each_pair's_order": {"agree": 6, "disagree": 0}, "mean_difference": 0.045, "mean_absolute_difference_as_percent_of_the_mean_size": 0.4, "mean_absolute_difference_in_changes_between_members_as_percent_of_their_mean_size": 8.3}}}, {"quantity": "the threshold at 0 K of dissociative attachment, with the electron on what remains, in eV", "methods_and_checks": ["A threshold is the least energy that an electron has to bring for the parts at rest, with no barrier or resonance calculated, and a negative one means that the step gives out energy. Single points in PySCF, in a triple-zeta basis with diffuse functions (quadruple zeta for CCSD(T)), on ωB97X-D3(BJ) structures, with a shared spin–orbit shift and, unless the value is vertical, zero-point energy. A member may never have been made. Each ion has the lowest form that any start reached. Other isomers weren't searched for, and may lie lower. Thresholds of attachment aren't checked against measurements."], "members": [{"member": "e⁻ + TaCl5(C2H4) → TaCl5⁻ + C2H4 (L = C2H4, ethylene)", "ωB97M-V": -2.42, "PBE0-D3(BJ)": -2.19, "r²SCAN-D4": -2.08, "B2GP-PLYP-D3(BJ)": -2.11}, {"member": "e⁻ + TaCl5(CO) → TaCl5⁻ + CO (L = CO, carbonyl)", "note": "ωB97M-V lies 0.32 eV outside the other functionals' range for this value, so the main value is unsure. In smaller compounds of transition metals where it did so, CCSD(T) usually lay towards the others.", "ωB97M-V": -2.37, "PBE0-D3(BJ)": -2.04, "r²SCAN-D4": -1.89, "B2GP-PLYP-D3(BJ)": -2.01}, {"member": "e⁻ + TaCl5(PH3) → TaCl5⁻ + PH3 (L = PH3, phosphine)", "ωB97M-V": -2.13, "PBE0-D3(BJ)": -1.81, "r²SCAN-D4": -1.76, "B2GP-PLYP-D3(BJ)": -1.69, "CCSD(T)": -1.95}, {"member": "e⁻ + TaCl5(PMe3) → TaCl5⁻ + PMe3 (L = PMe3, trimethylphosphine)", "note": "ωB97M-V lies 0.31 eV outside the other functionals' range for this value, so the main value is unsure. In smaller compounds of transition metals where it did so, CCSD(T) usually lay towards the others.", "ωB97M-V": -1.32, "PBE0-D3(BJ)": -1.01, "r²SCAN-D4": -0.98, "B2GP-PLYP-D3(BJ)": -0.87}, {"member": "e⁻ + TaCl5(AsH3) → TaCl5⁻ + AsH3 (L = AsH3, arsine)", "ωB97M-V": -2.27, "PBE0-D3(BJ)": -1.97, "r²SCAN-D4": -1.93, "B2GP-PLYP-D3(BJ)": -1.8, "CCSD(T)": -2.11}, {"member": "e⁻ + TaCl5(NH3) → TaCl5⁻ + NH3 (L = NH3, ammine)", "ωB97M-V": -1.52, "PBE0-D3(BJ)": -1.31, "r²SCAN-D4": -1.18, "B2GP-PLYP-D3(BJ)": -1.23, "CCSD(T)": -1.37}, {"member": "e⁻ + TaCl5(NHMe2) → TaCl5⁻ + HNMe2 (L = NHMe2, dimethylamine)", "ωB97M-V": -1.37, "PBE0-D3(BJ)": -1.2, "r²SCAN-D4": -1.08, "B2GP-PLYP-D3(BJ)": -1.03}, {"member": "e⁻ + TaCl5(NMe3) → TaCl5⁻ + NMe3 (L = NMe3, trimethylamine)", "ωB97M-V": -1.62, "PBE0-D3(BJ)": -1.48, "r²SCAN-D4": -1.37, "B2GP-PLYP-D3(BJ)": -1.25}, {"member": "e⁻ + TaCl5(py) → TaCl5⁻ + pyridine (L = py, pyridine)", "ωB97M-V": -1.43, "PBE0-D3(BJ)": -1.24, "r²SCAN-D4": -1.11, "B2GP-PLYP-D3(BJ)": -1.05}, {"member": "e⁻ + TaCl5(NCMe) → TaCl5⁻ + MeCN (L = NCMe, acetonitrile)", "ωB97M-V": -1.88, "PBE0-D3(BJ)": -1.64, "r²SCAN-D4": -1.5, "B2GP-PLYP-D3(BJ)": -1.53}, {"member": "e⁻ + TaCl5(OH2) → TaCl5⁻ + H2O (L = OH2, aqua)", "ωB97M-V": -1.98, "PBE0-D3(BJ)": -1.82, "r²SCAN-D4": -1.63, "B2GP-PLYP-D3(BJ)": -1.74, "CCSD(T)": -1.86}, {"member": "e⁻ + TaCl5(thf) → TaCl5⁻ + THF (L = thf, tetrahydrofuran)", "ωB97M-V": -1.58, "PBE0-D3(BJ)": -1.44, "r²SCAN-D4": -1.28, "B2GP-PLYP-D3(BJ)": -1.23}, {"member": "e⁻ + TaCl5(SMe2) → TaCl5⁻ + Me2S (L = SMe2, dimethyl sulfide)", "ωB97M-V": -1.79, "PBE0-D3(BJ)": -1.52, "r²SCAN-D4": -1.44, "B2GP-PLYP-D3(BJ)": -1.38}], "agreement": {"margin": 0.05, "all methods": {"on_each_member's_sign": {"agree": 13, "disagree": 0}, "on_each_pair's_order": {"agree": 69, "disagree": 0, "too_close_to_tell": 9}}, "PBE0-D3(BJ) against ωB97M-V": {"on_each_member's_sign": {"agree": 13, "disagree": 0}, "on_each_pair's_order": {"agree": 72, "disagree": 0, "too_close_to_tell": 6}, "mean_difference": 0.232, "mean_absolute_difference_as_percent_of_the_mean_size": 12.7, "mean_absolute_difference_in_changes_between_members_as_percent_of_their_mean_size": 18.0}, "r²SCAN-D4 against ωB97M-V": {"on_each_member's_sign": {"agree": 13, "disagree": 0}, "on_each_pair's_order": {"agree": 73, "disagree": 0, "too_close_to_tell": 5}, "mean_difference": 0.342, "mean_absolute_difference_as_percent_of_the_mean_size": 18.8, "mean_absolute_difference_in_changes_between_members_as_percent_of_their_mean_size": 12.4}, "B2GP-PLYP-D3(BJ) against ωB97M-V": {"on_each_member's_sign": {"agree": 13, "disagree": 0}, "on_each_pair's_order": {"agree": 71, "disagree": 0, "too_close_to_tell": 7}, "mean_difference": 0.366, "mean_absolute_difference_as_percent_of_the_mean_size": 20.1, "mean_absolute_difference_in_changes_between_members_as_percent_of_their_mean_size": 16.8}, "CCSD(T) against ωB97M-V": {"on_each_member's_sign": {"agree": 4, "disagree": 0}, "on_each_pair's_order": {"agree": 6, "disagree": 0}, "mean_difference": 0.152, "mean_absolute_difference_as_percent_of_the_mean_size": 7.7, "mean_absolute_difference_in_changes_between_members_as_percent_of_their_mean_size": 7.9}}}]}